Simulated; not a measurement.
{"formula": "Bi4Te3S3", "space_group": "R3m", "property": "point defect", "of": {"defect": "Te vacancy", "site": ["Te", "3a", 0, 0, 0.1907]}, "method": {"name": "DD-RSH-CAM supercell at one k-point, with the atoms held where r²SCAN+rVV10 left them after a search in PBEsol, and corrected for its size", "program": "VASP 6.6.1, with our DFT code for the band gap and the permittivities, and pydefect 0.10.1 for the correction", "known_error": "Seven anion vacancies' levels were 0.2 eV from measured ones on average."}, "notes": ["A shallow level's depth isn't the hybrid's own, since the model takes its mass and permittivity from the study in r²SCAN.", "The remaining notes are on the crystal's structure and ground state.", "Without spin–orbit coupling, the gap in r²SCAN+rVV10 of a compound of Pb, Bi or Po can be far wider than the real one, as it is in PbTe and Bi₂Te₃.", "With spin–orbit coupling a gap in r²SCAN+rVV10 is usually too narrow, so it needn't be nearer the real one than the gap without."], "caution": "Some of these results are doubtful; see the notes after them.", "structure": {"cell": {"a": 4.197, "c": 59.633}, "sites": [["Bi", "3a", 0, 0, 0], ["Bi", "3a", 0, 0, 0.1013], ["Bi", "3a", 0, 0, 0.4937], ["Bi", "3a", 0, 0, 0.6072], ["Te", "3a", 0, 0, 0.1907], ["Te", "3a", 0, 0, 0.4046], ["Te", "3a", 0, 0, 0.9103], ["S", "3a", 0, 0, 0.3038], ["S", "3a", 0, 0, 0.689], ["S", "3a", 0, 0, 0.7979]], "relaxed_in": "r²SCAN+rVV10", "starting_structure": "a calculated one from the Materials Project"}, "values": {"host_band_gap_eV": 0.64, "stable_charges": [2, 1, 0], "further_charges_may_be_stable": true, "transition_levels": [{"charges": "+2/+1", "above_valence_band_eV": 0.64, "below_conduction_band_eV": 0.0, "kind": "shallow donor"}, {"charges": "+1/0", "above_valence_band_eV": 0.64, "below_conduction_band_eV": 0.0, "kind": "shallow donor"}]}, "ground_state": {"method": "r²SCAN+rVV10", "program": "our DFT code", "energy_above_hull_meV_per_atom": 14, "magnetic_order": "none"}, "notes_on_the_results": {"notes": ["Charges from +2 to 0 were calculated, in a supercell of 70 atoms whose images lie 11.1 Å apart. There, at one mean-value k-point, away from Γ, VASP relaxed nine defect structures with PBEsol, and then, with r²SCAN+rVV10, the best at each charge that the defect held. A relaxation stops, often at its first step in the second functional, once it is predicted to gain under 4 meV more in the first or 8 meV in the second, and that gain is counted. One that runs out of steps may have up to 50 meV left. The size correction (after Kumagai and Oba) uses a static permittivity taken as 16 to 94 by axis. In our DFT code's perturbation theory with r²SCAN a polar vibration is too near zero in frequency to fix the permittivity, and that vibration is taken as real and very soft. Of three sites it is on the one that is lowest at a charge of +2, by 0.04 and 0.53 eV in PBEsol. Its other charges were started only there, and on another site its levels may differ.", "VASP then ran DD-RSH-CAM on three of the defect's structures and on the perfect cell, with the atoms held. Those are the states that were stable in r²SCAN or might become so, and the hybrid hasn't tested any other charge. The valence-band top is the perfect cell's highest level, moved by r²SCAN's step from its k-point to the true top, and the gap of 0.6 eV is DD-RSH-CAM's by our DFT code. Spin–orbit coupling is left out, and may narrow that gap by up to about 1 eV. DD-RSH-CAM's share of exact exchange falls from 100% at short range to 6% at long range, which is the inverse of the crystal's electronic permittivity, and is half way between at 0.4 Å.", "As the Fermi level rises through the gap, the defect's charge goes from +2 to +1, then 0. (+2/+1) is shallow: no deeper state of its electron was found, and a hydrogen-like model with a calculated band mass of 0.29 free-electron masses binds it by under 0.01 eV. (+1/0) is shallow: no deeper state of its electron was found, and a hydrogen-like model with a calculated band mass of 0.29 free-electron masses binds it by under 0.01 eV. No negative state was found to be stable in the gap.", "Counting from the valence-band top, the study from r²SCAN+rVV10's energies, in HSE06's gap of 0.7 eV, has (+2/+1) shallow, under 0.01 eV from the conduction-band bottom by a hydrogen-like model; (+1/0) shallow, under 0.01 eV from the conduction-band bottom by a hydrogen-like model.", "At a charge of +2, its 3 nearest Bi (at first 3.02 Å away) move about 0.2 Å outwards.", "No run was made at a negative charge, since the search stops where PBEsol shows no level of the defect's own for more electrons, so such a state isn't ruled out."]}, "run_times": {"this_property": ["Our DFT code, r²SCAN DFPT permittivity and Born charges with their ground state (10 atoms, 169 k-points, 392-point k-mesh for the density and further k-points of its own for the field's response): 48 min on 4 vCPUs (AMD EPYC 7R43).", "Our DFT code, RPA@r²SCAN dielectric matrix at one q-point with its ground state (10 atoms, 4 k-points, 1,265 empty bands, 150 eV screening cutoff): 23 s on 16 vCPUs (AMD EPYC).", "Our DFT code, DD-RSH-CAM single point (10 atoms, 49 k-points): 38 s on 16 vCPUs (AMD EPYC).", "Our DFT code, DD-RSH-CAM's screened stand-in single point with band energies (10 atoms, 49 k-points, bands at 1 k-point): 79 s on 16 vCPUs (AMD EPYC).", "Our DFT code, r²SCAN single point, 2 runs (10 atoms): 12 s (49 k-points) and 20 s (169 k-points) on 4 vCPUs (AMD EPYC).", "Our DFT code, r²SCAN single point with band energies, 4 runs (10 atoms, 100 k-points): from 13 s (bands at 7 k-points) to 35 s (bands at 55 k-points) on 4 vCPUs, summing to 88 s.", "Our DFT code, HSE06 single point (10 atoms, 49 k-points): 60 s on 16 vCPUs (AMD EPYC).", "Our DFT code, r²SCAN DFPT Γ-point phonons, permittivity and Born charges with their ground state (10 atoms, 169 k-points, 392-point k-mesh for the density and further k-points of its own for the field's response): 6.1 min on 16 vCPUs (Intel Xeon).", "pydefect, finite-size charge corrections, 13 runs: 2 to 8 s each on 4 vCPUs, summing to 44 s.", "Its runs, timed or not, include those on the perfect crystal, and the semilocal search for the defect's structures."]}}